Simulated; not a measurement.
{"formula": "BaAl4S7", "space_group": "Pmn2_1", "property": "Pockels effect", "method": {"name": "r²SCAN perturbation theory for χ⁽²⁾, the Raman tensors, the Born charges and the vibrations at Γ, in a clamped cell at 0 K and at low optical frequency", "program": "The DFT code, with our own scripts for combining those by Veithen, Gonze and Ghosez's formula", "known_error": "In our tests on ten bulk crystals with gaps over 1.5 eV in r²SCAN, a main entry was typically 16% from the measured one and 0.6 to 1.3 times it, but three or four times off against films of AlN and GaN, and other entries were rougher."}, "notes": ["r is in Voigt's notation, with x, y and z along a, b and c. Symmetry gives the entries that aren't listed, and all change sign in the inverted crystal.", "Each largest value is over all polarisations of the light and directions of the field. The field's sense, which isn't given, is the one that makes r positive, and its parts' signs follow that.", "A field E changes the refractive index n by −n³rE/2.", "The remaining notes are on the crystal's structure and ground state.", "The gap in r²SCAN is typically 20 to 30% too narrow, by our tests."], "values": {"largest_r_pm_per_V": 2.51, "largest_n3r_pm_per_V": 24.4, "largest_n3r_over_the_permittivity_along_the_field_pm_per_V": 1.68, "of_the_largest_r": {"light_polarised": "along c", "field": "along c", "electrons_part_pm_per_V": 1.01, "ions_part_pm_per_V": 1.5, "clamped_permittivity_along_the_field": 14.5, "vibrations_that_give_most": [{"frequency_cm-1": 41, "part_pm_per_V": 1.14, "kinetic_energy": "88% on Ba"}, {"frequency_cm-1": 137, "part_pm_per_V": 0.54, "kinetic_energy": "78% on S and 21% on Al"}, {"frequency_cm-1": 49, "part_pm_per_V": 0.39, "kinetic_energy": "77% on Ba and 16% on S"}]}, "r_pm_per_V": {"r33": 2.51, "r13": -1.28, "r23": -0.7, "r51": -0.57, "r42": -0.47}, "electrons_parts_pm_per_V": {"r33": 1.01, "r13": -0.5, "r23": -0.38, "r51": -0.5, "r42": -0.37}, "ions_parts_pm_per_V": {"r33": 1.5, "r13": -0.78, "r23": -0.32, "r51": -0.07, "r42": -0.1}, "refractive_indices_for_light_polarised": {"along a": 2.134, "along b": 2.129, "along c": 2.134}}, "structure": {"cell": {"a": 14.908, "b": 6.253, "c": 5.924}, "sites": [["Ba", "2a", 0, 0.1566, 0], ["Al", "4b", 0.1194, 0.6711, 0.4009], ["Al", "4b", 0.2479, 0.1848, 0.4179], ["S", "2a", 0, 0.856, 0.5152], ["S", "4b", 0.1168, 0.3283, 0.5058], ["S", "4b", 0.1193, 0.6939, 0.0232], ["S", "4b", 0.2511, 0.1672, 0.0286]], "relaxed_in": "r²SCAN", "starting_structure": "a measured one from the Crystallography Open Database"}, "ground_state": {"method": "r²SCAN", "program": "dft", "energy_above_hull_meV_per_atom": 0, "magnetic_order": "none"}, "notes_on_the_results": {"notes": ["The electrons' response keeps r²SCAN's own gap, which is about 3.6 eV on its k-mesh, though a mesh can miss the band edges. The cell is clamped, as above its acoustic resonances, so the part that a piezoelectric strain adds is left out.", "The product n³r is largest for about the same light and field as r.", "The ratio of n³r to the clamped permittivity along the field is largest for about the same light and field as r."]}, "run_times": {"this_property": ["r²SCAN DFPT Raman tensors and χ⁽²⁾ with their ground state (24 atoms, 18 k-points, 40-point k-mesh for the density and further k-points of its own for the field's response): 3.5 min on 16 vCPUs (AMD EPYC).", "r²SCAN DFPT Γ-point phonons, permittivity and Born charges with their ground state (24 atoms, 18 k-points, further k-points of its own for the field's response): 72 s on 16 vCPUs (AMD EPYC).", "r²SCAN DFPT Γ-point phonons with their ground state (24 atoms, 72 k-points): 2.1 min on 16 vCPUs (AMD EPYC).", "Together these used 1.8 vCPU-hours."]}}